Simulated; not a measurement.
{"formula": "Ca8AsP3I4", "space_group": "R-3m", "property": "doping limits", "method": {"name": "r²SCAN+rVV10 supercells of the charged native defects, at one k-point, corrected for their size, and set against HSE06's band edges", "program": "VASP 6.6.1, with our DFT code for the band edges and the permittivity, and pydefect 0.10.1 for the correction", "known_error": "Where two crystals' limits differed by 0.75 eV or more, the one with the lower value had reached the higher measured carrier density in 26 of 26 p-type pairs, mostly against three oxides, and 36 of 47 n-type ones, and in wide gaps the limits can be too hopeful by 0.7 eV or more."}, "notes": ["The limits are from vacancies of Ca, As, P and I; interstitial Ca, As, P and I; the antisites I on P, I on As, I on Ca, P on Ca, As on Ca, Ca on I, Ca on P, Ca on As, P on I and As on I. Net charges are in brackets, with any spin. With its electrons paired, each is taken at its usual charges, or, if it has none, at growing charges of both signs, up to one that is too great for it, and beyond 4 only as far as its ions' full charges lead. Unpaired electrons are tried where one of those states has a level for them. A listed state needn't be the defect's stable one anywhere in the gap, and at a high charge may include carriers that the host traps beside it. The supercell has 64 atoms, and its images lie 12.4 Å apart. There, at one mean-value k-point, away from Γ, VASP relaxed 224 defect structures with PBEsol, and then, with r²SCAN+rVV10, each defect's best at each charge that it held. A relaxation stops, often at its first step in the second functional, once it is predicted to gain under 4 meV more in the first or 8 meV in the second, and that gain is counted. One that runs out of steps may have up to 50 meV left. The size correction (after Kumagai and Oba) uses a static permittivity of 9.9 to 11.7 by axis.", "A limit is the Fermi level at which the first of these native defects costs nothing, and says nothing of whether a dopant dissolves or is shallow. The growth may be as rich in I as the element is at 0 K, and isn't limited by the hot gas.", "The remaining notes are on the crystal's structure and ground state.", "The gap in r²SCAN+rVV10 is typically 20 to 30% too narrow, by our tests."], "values": {"host_band_gap_eV": 2.27, "p_type_limit_above_valence_band_eV": 0.28, "n_type_limit_below_conduction_band_eV": -0.46, "growth_for_these_limits": "the best for each doping"}, "structure": {"cell": {"a": 8.6, "c": 22.118}, "sites": [["Ca", "6c", 0, 0, 0.2697], ["Ca", "18h", 0.1648, 0.8352, 0.6026], ["As", "3a", 0, 0, 0], ["P", "9e", 0.5, 0, 0], ["I", "3b", 0, 0, 0.5], ["I", "9d", 0.5, 0, 0.5]], "relaxed_in": "r²SCAN+rVV10", "starting_structure": "a calculated one from the Alexandria database"}, "ground_state": {"method": "r²SCAN+rVV10", "program": "our DFT code", "energy_above_hull_meV_per_atom": 1, "magnetic_order": "none"}, "notes_on_the_results": {"notes": ["Aligned by the mean electrostatic potential, HSE06's valence-band top lies 0.25 eV below r²SCAN+rVV10's, and its conduction-band bottom 0.19 eV above r²SCAN+rVV10's, whose gap is 1.83 eV with the supercell's settings. These values leave out spin–orbit coupling, which narrows the ground state's gap by 0.06 eV. The chemical potentials are bounded by the crystal's competing phases, calculated in our DFT code with r²SCAN+rVV10 at 0 K. Any lower form of its own formula is ignored.", "p-type limit: 0.28 eV, counted from the valence-band top into the gap. With the Fermi level there, I on P (2+) costs nothing. By HSE06's edges that is too near the edge to tell whether p-type doping is hindered. This is in the growth that favours p-type doping most, with chemical potentials, counted from the elements at 0 K, of −2.15 eV for Ca, −0.45 eV for As, −0.42 eV for P and −1.86 eV for I, in equilibrium with solid Ca₂AsI from the Materials Project, solid Ca₂PI from the Materials Project, solid CaP from the Materials Project and solid Ca₅P₈ from the Materials Project.", "In that growth, with the Fermi level at the valence-band top, the formation energies, in the order in which the donors would pin it, are −0.56 eV for I on P (2+), −0.49 eV for I on As (2+), −0.09 eV for As on Ca (+), −0.02 eV for P on Ca (2+, spin 1/2), 0.18 eV for P on Ca (3+), 0.30 eV for interstitial P (3+), 0.21 eV for P on Ca (+), 0.72 eV for interstitial As (3+), 1.07 eV for the P vacancy (3+), 1.14 eV for the As vacancy (3+), 0.88 eV for interstitial P (2+, spin 1/2), 0.99 eV for the P vacancy (2+, spin 1/2), 1.03 eV for the As vacancy (2+, spin 1/2), 1.24 eV for interstitial As (2+, spin 1/2), 0.69 eV for the I vacancy (+), 2.63 eV for Ca on I (3+), 4.99 eV for Ca on P (5+), 4.05 eV for Ca on P (4+, spin 1/2), 5.15 eV for Ca on As (5+), 4.19 eV for Ca on As (4+, spin 1/2), 3.37 eV for I on Ca (3+), 2.42 eV for interstitial Ca (2+), 1.23 eV for interstitial P (+), 4.10 eV for Ca on P (3+), 2.74 eV for Ca on I (2+, spin 1/2), 4.56 eV for Ca on As (3+), 1.54 eV for interstitial As (+), 3.17 eV for I on Ca (2+, spin 1/2), 1.60 eV for I on As (+, spin 1/2), 1.94 eV for the P vacancy (+), 1.96 eV for the As vacancy (+), 5.13 eV for Ca on P (2+, spin 1/2), 5.30 eV for Ca on As (2+, spin 1/2), 3.14 eV for interstitial I (+), 3.40 eV for I on Ca (+), 4.02 eV for interstitial Ca (+, spin 1/2), 4.20 eV for Ca on I (+), 6.79 eV for Ca on P (+, spin 1) and 6.98 eV for Ca on As (+, spin 1). Where a defect costs more at a greater charge, by these energies it never takes that charge with the Fermi level in the gap. I on P (2+) has 6 Ca at 3.14 Å, where P had 6 Ca at 2.85 Å.", "n-type limit: −0.46 eV, counted from the conduction-band bottom into the gap, and so inside the band. Only with the Fermi level there would As on I (2−) cost nothing. This is in the growth that favours n-type doping most, with chemical potentials, counted from the elements at 0 K, of 0.00 eV for Ca, −3.74 eV for As, −3.72 eV for P and −2.87 eV for I, in equilibrium with elemental Ca, solid Ca₂AsI from the Materials Project, solid Ca₂PI from the Materials Project and solid Ca₃AsI₃ from the Materials Project.", "In that growth, with the Fermi level at the conduction-band bottom, the formation energies, in the order in which the acceptors would pin it, are 0.92 eV for As on I (2−), 1.16 eV for P on I (2−), 0.92 eV for the I vacancy (−), 2.20 eV for the Ca vacancy (2−), 5.41 eV for Ca on I (3−), 5.61 eV for interstitial P (3−), 5.72 eV for interstitial As (3−), 5.83 eV for I on Ca (3−), 6.55 eV for P on Ca (3−), 6.56 eV for Ca on As (3−), 6.61 eV for As on Ca (3−), 4.54 eV for Ca on I (2−, spin 1/2), 2.64 eV for As on I (−, spin 1/2), 5.46 eV for interstitial P (2−, spin 1/2), 5.51 eV for interstitial As (2−, spin 1/2), 5.72 eV for I on Ca (2−, spin 1/2), 3.26 eV for interstitial I (−), 6.73 eV for As on Ca (2−, spin 1/2), 6.75 eV for P on Ca (2−, spin 1/2), 3.54 eV for the Ca vacancy (−, spin 1/2), 3.77 eV for Ca on I (−), 4.39 eV for interstitial P (−), 4.62 eV for Ca on As (−, spin 2), 4.70 eV for Ca on P (−), 4.71 eV for interstitial As (−), 6.11 eV for I on Ca (−), 6.50 eV for As on Ca (−) and 6.88 eV for P on Ca (−). Where a defect costs more at a greater charge, by these energies it never takes that charge with the Fermi level in the gap. As on I (2−) has 6 Ca at 3.05 Å, where I had 6 Ca at 3.34 Å.", "As on Ca (3+), As on Ca (2+) and P on I (−) are left out, since each doesn't hold that charge here, and takes electrons from the valence band or from distant atoms. The P vacancy (3−), the P vacancy (−), the P vacancy (2−), the As vacancy (3−), the As vacancy (−), the As vacancy (2−), P on Ca (5−), P on Ca (4−), As on Ca (5−), As on Ca (4−), Ca on P (3−), Ca on P (2−) and Ca on As (2−) are left out, since each doesn't hold that charge here, and gives electrons to the conduction band or to distant atoms. Whether a defect holds a charge was tested only in PBEsol or r²SCAN, so a state that is left out might be held with the Fermi level between r²SCAN's band edge and HSE06's. The n-type limit lies beyond r²SCAN's own band edge, so such a state could pin the Fermi level sooner. A hole or an electron in a wide orbital that is made of a band's own states is taken to move with that band's edge from r²SCAN to HSE06. The formation energies above include that change, which is 0.19 eV for I on As (+, spin 1/2), 0.25 eV for As on I (−, spin 1/2), 0.39 eV for Ca on I (−), 0.77 eV for Ca on I (3−), 0.58 eV for Ca on I (2−, spin 1/2), 0.77 eV for Ca on P (−), 0.19 eV for Ca on As (−, spin 2) and 1.16 eV for Ca on As (3−)."]}, "run_times": {"this_property": ["Our DFT code, r²SCAN single point, 2 runs (16 atoms): 11 s (25 k-points) and 24 s (108 k-points) on 4 vCPUs (Intel Xeon).", "Our DFT code, r²SCAN single point with band energies (16 atoms, 25 k-points, bands at 35 k-points): 10 s on 16 vCPUs (Intel Xeon).", "Our DFT code, r²SCAN single point with band energies, 2 runs (16 atoms): 10 s (25 k-points, bands at 3 k-points) and 22 s (50 k-points, bands at 4 k-points) on 4 vCPUs (Intel Xeon).", "Our DFT code, HSE06 single point (16 atoms, 25 k-points): 54 s on 16 vCPUs (Intel Xeon).", "Our DFT code, r²SCAN DFPT Γ-point phonons, permittivity and Born charges with their ground state (16 atoms, 50 k-points, further k-points of its own for the field's response): 1.8 min on 16 vCPUs (Intel Xeon).", "pydefect, finite-size charge corrections, 299 runs: 1 to 3 s each on 4 vCPUs, summing to 10 min.", "Its runs, timed or not, include those on the perfect crystal, and any on an element, but not those behind its hull of competing phases."]}}